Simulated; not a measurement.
{"formula": "La8Ge5P", "space_group": "I-4", "property": "magnetic ground state among collinear orders", "method": {"name": "r²SCAN", "program": "dft", "known_error": "On metals with no moment on V to Ni or in an f shell in our tests, it told rightly whether a magnet has a net moment or is an antiferromagnet in 4 of 7, gave moments to 7 of 18 that have no magnetic order, and made weak magnets' moments several times too large. Its competing phases and elements may have used any of our builds. Put on one zero, their energies agreed within 0.13 meV per atom in nine of ten, but about one magnetic run in fifty ended in another state."}, "structure": {"cell": {"a": 9.333, "c": 9.336}, "sites": [["La", "8g", 0.0662, 0.3164, 0.9408], ["La", "8g", 0.0668, 0.1883, 0.3078], ["Ge", "2a", 0, 0, 0], ["Ge", "8g", 0.1254, 0.249, 0.6251], ["P", "2c", 0, 0.5, 0.25]], "relaxed_in": "r²SCAN", "starting_structure": "a calculated one from the Alexandria database"}, "values": {"magnetic_order": "none", "kind_of_order_is_decided_in_this_method": true, "net_moment_μB_per_formula_unit": 0.0}, "ground_state": {"method": "r²SCAN", "program": "dft", "energy_above_hull_meV_per_atom": 13}, "notes_on_the_results": {"notes": ["No lower state came from starting with parallel spins."]}}